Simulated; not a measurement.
{"formula": "SrSbF5", "space_group": "Pbcm", "property": "infrared spectrum", "method": {"name": "r²SCAN, from the harmonic vibrations at Γ and the Born charges", "program": "dft", "known_error": "In our tests of r²SCAN on 200 measured infrared and Raman lines of 41 crystals, half of the frequencies were within 1.6% and nine in ten within 7%, soft ones worst, but no intensity was compared with a measurement."}, "notes": ["By symmetry, the optical modes are 11Ag + 12B1g + 10B2g + 9B3g, seen in Raman spectra alone; 9B1u + 11B2u + 10B3u, seen in infrared spectra alone; and 9Au, seen in neither.", "The lines are at their harmonic, transverse frequencies. Stability away from Γ wasn't calculated. Intensities are areas, averaged over directions and for a mole of the formula as it's written. A relative one has the largest as 100, and is null where symmetry forbids the line. Brackets give the direction of the field that is absorbed. Only the main shares of the kinetic energy are given. A line with no motion named may still stretch bonds.", "The values leave out spin–orbit coupling.", "The remaining notes are on the crystal's structure and ground state.", "The gap of a halide in r²SCAN is typically 25 to 35% too narrow, by our tests."], "caution": "Some of these results are doubtful; see the notes after them.", "structure": {"cell": {"a": 4.403, "b": 8.801, "c": 11.179}, "sites": [["Sr", "4c", 0.013, 0.25, 0], ["Sb", "4d", 0.3922, 0.0541, 0.25], ["F", "4d", 0.0764, 0.2146, 0.25], ["F", "8e", 0.0897, 0.5117, 0.6129], ["F", "8e", 0.4743, 0.703, 0.1119]], "relaxed_in": "r²SCAN", "starting_structure": "a measured one from the Crystallography Open Database"}, "values": {"infrared_active_lines": 30, "strongest_line_cm-1": 301, "its_intensity_km_per_mol": 319, "total_intensity_km_per_mol": 1971, "highest_polar_longitudinal_frequency_cm-1": 553, "lines": [{"frequency_cm-1": 42, "symmetry": "Ag", "relative_intensity": null, "raman_active": true, "kinetic_energy": "F 38%, Sb 36%, Sr 26%", "motion": "shifts SbF₅ groups"}, {"frequency_cm-1": 44, "symmetry": "B1g", "relative_intensity": null, "raman_active": true, "kinetic_energy": "F 52%, Sb 45%", "motion": "shifts SbF₅ groups"}, {"frequency_cm-1": 59, "symmetry": "B1g", "relative_intensity": null, "raman_active": true, "kinetic_energy": "Sb 41%, Sr 32%, F 27%"}, {"frequency_cm-1": 60, "symmetry": "Ag", "relative_intensity": null, "raman_active": true, "kinetic_energy": "Sb 54%, F 43%", "motion": "shifts SbF₅ groups"}, {"frequency_cm-1": 62, "symmetry": "B2g", "relative_intensity": null, "raman_active": true, "kinetic_energy": "Sb 42%, Sr 29%, F 29%", "motion": "shifts SbF₅ groups"}, {"frequency_cm-1": 69, "symmetry": "B1u (∥ c)", "relative_intensity": 3, "raman_active": false, "kinetic_energy": "F 56%, Sr 42%", "motion": "turns SbF₅ groups"}, {"frequency_cm-1": 73, "symmetry": "B3u (∥ a)", "relative_intensity": 0, "raman_active": false, "kinetic_energy": "F 58%, Sb 40%"}, {"frequency_cm-1": 76, "symmetry": "B2u (∥ b)", "relative_intensity": 0, "raman_active": false, "kinetic_energy": "Sb 67%, F 30%", "motion": "shifts SbF₅ groups"}, {"frequency_cm-1": 82, "symmetry": "Au", "relative_intensity": null, "raman_active": false, "kinetic_energy": "Sr 51%, F 46%"}, {"frequency_cm-1": 83, "symmetry": "B3g", "relative_intensity": null, "raman_active": true, "kinetic_energy": "Sr 52%, F 47%"}, {"frequency_cm-1": 91, "symmetry": "B1g", "relative_intensity": null, "raman_active": true, "kinetic_energy": "F 59%, Sb 29%"}, {"frequency_cm-1": 103, "symmetry": "Ag", "relative_intensity": null, "raman_active": true, "kinetic_energy": "F 56%, Sb 24%, Sr 21%"}, {"frequency_cm-1": 104, "symmetry": "B2g", "relative_intensity": null, "raman_active": true, "kinetic_energy": "Sr 50%, F 47%"}, {"frequency_cm-1": 106, "symmetry": "B2g", "relative_intensity": null, "raman_active": true, "kinetic_energy": "F 68%, Sr 28%", "motion": "turns SbF₅ groups"}, {"frequency_cm-1": 106, "symmetry": "Au", "relative_intensity": null, "raman_active": false, "kinetic_energy": "F 79%", "motion": "turns SbF₅ groups"}, {"frequency_cm-1": 109, "symmetry": "B2u (∥ b)", "relative_intensity": 0, "raman_active": false, "kinetic_energy": "F 75%, Sr 16%"}, {"frequency_cm-1": 109, "symmetry": "Au", "relative_intensity": null, "raman_active": false, "kinetic_energy": "F 54%, Sb 46%", "motion": "shifts SbF₅ groups"}, {"frequency_cm-1": 113, "symmetry": "B3u (∥ a)", "relative_intensity": 2, "raman_active": false, "kinetic_energy": "F 62%, Sb 29%"}, {"frequency_cm-1": 115, "symmetry": "B3g", "relative_intensity": null, "raman_active": true, "kinetic_energy": "F 90%", "motion": "turns SbF₅ groups"}, {"frequency_cm-1": 121, "symmetry": "B1u (∥ c)", "relative_intensity": 17, "raman_active": false, "kinetic_energy": "F 86%", "motion": "turns SbF₅ groups"}, {"frequency_cm-1": 121, "symmetry": "B2u (∥ b)", "relative_intensity": 0, "raman_active": false, "kinetic_energy": "F 51%, Sr 35%", "motion": "bends SbF₅ groups"}, {"frequency_cm-1": 125, "symmetry": "B3g", "relative_intensity": null, "raman_active": true, "kinetic_energy": "Sb 67%, F 26%", "motion": "shifts SbF₅ groups"}, {"frequency_cm-1": 131, "symmetry": "B3u (∥ a)", "relative_intensity": 6, "raman_active": false, "kinetic_energy": "Sr 43%, F 32%, Sb 25%"}, {"frequency_cm-1": 134, "symmetry": "B2u (∥ b)", "relative_intensity": 6, "raman_active": false, "kinetic_energy": "Sr 53%, F 44%"}, {"frequency_cm-1": 135, "symmetry": "B2g", "relative_intensity": null, "raman_active": true, "kinetic_energy": "F 68%, Sr 28%", "motion": "turns SbF₅ groups"}, {"frequency_cm-1": 135, "symmetry": "B1u (∥ c)", "relative_intensity": 67, "raman_active": false, "kinetic_energy": "Sr 59%, F 34%"}, {"frequency_cm-1": 136, "symmetry": "Ag", "relative_intensity": null, "raman_active": true, "kinetic_energy": "Sr 43%, F 41%, Sb 16%"}, {"frequency_cm-1": 139, "symmetry": "B3g", "relative_intensity": null, "raman_active": true, "kinetic_energy": "F 68%, Sr 26%"}, {"frequency_cm-1": 139, "symmetry": "B1u (∥ c)", "relative_intensity": 0, "raman_active": false, "kinetic_energy": "F 49%, Sr 46%"}, {"frequency_cm-1": 149, "symmetry": "B1g", "relative_intensity": null, "raman_active": true, "kinetic_energy": "Sr 59%, F 30%"}, {"frequency_cm-1": 151, "symmetry": "Au", "relative_intensity": null, "raman_active": false, "kinetic_energy": "F 55%, Sr 31%"}, {"frequency_cm-1": 155, "symmetry": "B2u (∥ b)", "relative_intensity": 15, "raman_active": false, "kinetic_energy": "F 59%, Sr 37%"}, {"frequency_cm-1": 156, "symmetry": "B1g", "relative_intensity": null, "raman_active": true, "kinetic_energy": "Sr 51%, F 42%"}, {"frequency_cm-1": 169, "symmetry": "B2g", "relative_intensity": null, "raman_active": true, "kinetic_energy": "Sr 47%, F 42%"}, {"frequency_cm-1": 178, "symmetry": "B1g", "relative_intensity": null, "raman_active": true, "kinetic_energy": "F 64%, Sr 28%"}, {"frequency_cm-1": 179, "symmetry": "B3u (∥ a)", "relative_intensity": 15, "raman_active": false, "kinetic_energy": "F 83%, Sr 16%"}, {"frequency_cm-1": 184, "symmetry": "Ag", "relative_intensity": null, "raman_active": true, "kinetic_energy": "F 78%, Sb 17%", "motion": "bends SbF₅ groups"}, {"frequency_cm-1": 206, "symmetry": "Au", "relative_intensity": null, "raman_active": false, "kinetic_energy": "F 100%", "motion": "bends SbF₅ groups"}, {"frequency_cm-1": 215, "symmetry": "B2g", "relative_intensity": null, "raman_active": true, "kinetic_energy": "F 89%", "motion": "bends SbF₅ groups"}, {"frequency_cm-1": 217, "symmetry": "B1g", "relative_intensity": null, "raman_active": true, "kinetic_energy": "F 85%", "motion": "bends SbF₅ groups"}, {"frequency_cm-1": 218, "symmetry": "B1u (∥ c)", "relative_intensity": 21, "raman_active": false, "kinetic_energy": "F 89%", "motion": "bends SbF₅ groups"}, {"frequency_cm-1": 220, "symmetry": "B3u (∥ a)", "relative_intensity": 2, "raman_active": false, "kinetic_energy": "F 90%", "motion": "bends SbF₅ groups"}, {"frequency_cm-1": 225, "symmetry": "Ag", "relative_intensity": null, "raman_active": true, "kinetic_energy": "F 88%", "motion": "bends SbF₅ groups"}, {"frequency_cm-1": 235, "symmetry": "B3g", "relative_intensity": null, "raman_active": true, "kinetic_energy": "F 98%", "motion": "bends SbF₅ groups"}, {"frequency_cm-1": 242, "symmetry": "B2g", "relative_intensity": null, "raman_active": true, "kinetic_energy": "F 92%", "motion": "bends SbF₅ groups"}, {"frequency_cm-1": 243, "symmetry": "B2u (∥ b)", "relative_intensity": 2, "raman_active": false, "kinetic_energy": "F 74%, Sr 20%", "motion": "bends SbF₅ groups"}, {"frequency_cm-1": 248, "symmetry": "B1u (∥ c)", "relative_intensity": 0, "raman_active": false, "kinetic_energy": "F 98%", "motion": "bends SbF₅ groups"}, {"frequency_cm-1": 249, "symmetry": "B3g", "relative_intensity": null, "raman_active": true, "kinetic_energy": "F 97%", "motion": "bends SbF₅ groups"}, {"frequency_cm-1": 259, "symmetry": "Au", "relative_intensity": null, "raman_active": false, "kinetic_energy": "F 95%", "motion": "bends SbF₅ groups"}, {"frequency_cm-1": 263, "symmetry": "B2u (∥ b)", "relative_intensity": 66, "raman_active": false, "kinetic_energy": "F 72%, Sb 28%", "motion": "stretches Sb–F antisymmetrically"}, {"frequency_cm-1": 265, "symmetry": "B3u (∥ a)", "relative_intensity": 96, "raman_active": false, "kinetic_energy": "F 74%, Sb 25%", "motion": "bends SbF₅ groups"}, {"frequency_cm-1": 282, "symmetry": "B1g", "relative_intensity": null, "raman_active": true, "kinetic_energy": "F 79%, Sb 15%", "motion": "bends SbF₅ groups"}, {"frequency_cm-1": 287, "symmetry": "B2u (∥ b)", "relative_intensity": 43, "raman_active": false, "kinetic_energy": "F 80%, Sb 18%", "motion": "bends SbF₅ groups"}, {"frequency_cm-1": 287, "symmetry": "Ag", "relative_intensity": null, "raman_active": true, "kinetic_energy": "F 84%", "motion": "bends SbF₅ groups"}, {"frequency_cm-1": 298, "symmetry": "Ag", "relative_intensity": null, "raman_active": true, "kinetic_energy": "F 87%", "motion": "bends SbF₅ groups"}, {"frequency_cm-1": 301, "symmetry": "B1u (∥ c)", "relative_intensity": 100, "raman_active": false, "kinetic_energy": "F 60%, Sb 35%"}, {"frequency_cm-1": 304, "symmetry": "Au", "relative_intensity": null, "raman_active": false, "kinetic_energy": "F 75%, Sb 25%", "motion": "stretches Sb–F antisymmetrically"}, {"frequency_cm-1": 314, "symmetry": "B2g", "relative_intensity": null, "raman_active": true, "kinetic_energy": "F 70%, Sb 25%"}, {"frequency_cm-1": 322, "symmetry": "B1g", "relative_intensity": null, "raman_active": true, "kinetic_energy": "F 83%", "motion": "bends SbF₅ groups"}, {"frequency_cm-1": 323, "symmetry": "B3u (∥ a)", "relative_intensity": 0, "raman_active": false, "kinetic_energy": "F 91%", "motion": "bends SbF₅ groups"}, {"frequency_cm-1": 350, "symmetry": "B3g", "relative_intensity": null, "raman_active": true, "kinetic_energy": "F 91%", "motion": "bends SbF₅ groups"}, {"frequency_cm-1": 352, "symmetry": "B2u (∥ b)", "relative_intensity": 28, "raman_active": false, "kinetic_energy": "F 98%", "motion": "bends SbF₅ groups"}, {"frequency_cm-1": 355, "symmetry": "B1u (∥ c)", "relative_intensity": 0, "raman_active": false, "kinetic_energy": "F 99%", "motion": "stretches Sb–F antisymmetrically"}, {"frequency_cm-1": 363, "symmetry": "B2g", "relative_intensity": null, "raman_active": true, "kinetic_energy": "F 100%"}, {"frequency_cm-1": 367, "symmetry": "B1g", "relative_intensity": null, "raman_active": true, "kinetic_energy": "F 94%", "motion": "stretches Sb–F antisymmetrically"}, {"frequency_cm-1": 373, "symmetry": "B1u (∥ c)", "relative_intensity": 43, "raman_active": false, "kinetic_energy": "F 98%", "motion": "bends SbF₅ groups"}, {"frequency_cm-1": 383, "symmetry": "Ag", "relative_intensity": null, "raman_active": true, "kinetic_energy": "F 95%", "motion": "stretches Sb–F antisymmetrically"}, {"frequency_cm-1": 384, "symmetry": "Au", "relative_intensity": null, "raman_active": false, "kinetic_energy": "F 100%", "motion": "bends SbF₅ groups"}, {"frequency_cm-1": 404, "symmetry": "B3u (∥ a)", "relative_intensity": 24, "raman_active": false, "kinetic_energy": "F 96%", "motion": "stretches Sb–F"}, {"frequency_cm-1": 409, "symmetry": "B3g", "relative_intensity": null, "raman_active": true, "kinetic_energy": "F 100%", "motion": "stretches Sb–F antisymmetrically"}, {"frequency_cm-1": 411, "symmetry": "B2g", "relative_intensity": null, "raman_active": true, "kinetic_energy": "F 96%", "motion": "stretches Sb–F antisymmetrically"}, {"frequency_cm-1": 417, "symmetry": "B1g", "relative_intensity": null, "raman_active": true, "kinetic_energy": "F 99%", "motion": "stretches Sb–F"}, {"frequency_cm-1": 425, "symmetry": "B2u (∥ b)", "relative_intensity": 1, "raman_active": false, "kinetic_energy": "F 95%", "motion": "stretches Sb–F"}, {"frequency_cm-1": 427, "symmetry": "B3u (∥ a)", "relative_intensity": 29, "raman_active": false, "kinetic_energy": "F 97%", "motion": "stretches Sb–F antisymmetrically"}, {"frequency_cm-1": 430, "symmetry": "Au", "relative_intensity": null, "raman_active": false, "kinetic_energy": "F 97%", "motion": "stretches Sb–F antisymmetrically"}, {"frequency_cm-1": 437, "symmetry": "Ag", "relative_intensity": null, "raman_active": true, "kinetic_energy": "F 100%", "motion": "stretches Sb–F"}, {"frequency_cm-1": 490, "symmetry": "B3g", "relative_intensity": null, "raman_active": true, "kinetic_energy": "F 83%, Sb 17%", "motion": "stretches Sb–F antisymmetrically"}, {"frequency_cm-1": 517, "symmetry": "B2u (∥ b)", "relative_intensity": 21, "raman_active": false, "kinetic_energy": "F 90%", "motion": "stretches Sb–F"}, {"frequency_cm-1": 522, "symmetry": "Ag", "relative_intensity": null, "raman_active": true, "kinetic_energy": "F 90%", "motion": "stretches Sb–F"}, {"frequency_cm-1": 537, "symmetry": "B1g", "relative_intensity": null, "raman_active": true, "kinetic_energy": "F 87%", "motion": "stretches Sb–F"}, {"frequency_cm-1": 541, "symmetry": "B3u (∥ a)", "relative_intensity": 10, "raman_active": false, "kinetic_energy": "F 87%", "motion": "stretches Sb–F"}]}, "ground_state": {"method": "r²SCAN", "program": "dft", "energy_above_hull_meV_per_atom": 0, "magnetic_order": "none"}, "notes_on_the_results": {"notes": ["The second strongest line, at 265 cm⁻¹, is 96% as strong as the strongest, so a small error could make them change places.", "The Born charges, as means over directions and each element's atoms, are 2.60 for Sr, 3.55 for Sb and −1.23 for F.", "The remaining notes are on the crystal's structure and ground state.", "Learned potentials relaxed some other structures of this formula and put them higher, and DFT didn't calculate them, so one may still be lower."]}, "run_times": {"this_property": ["r²SCAN DFPT Γ-point phonons, permittivity and Born charges with their ground state (28 atoms, 24 k-points, further k-points of its own for the field's response): 72 s on 16 vCPUs (AMD EPYC)."]}}